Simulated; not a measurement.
{"series": "Permittivity and gap: perovskite SrZrO₃ with 1 M for Zr and 1 interstitial H in 8 formula units, in the lowest arrangement found, stress-free", "what_changes": "M", "about": "These values are gathered from the members' own records, and the series may have further members that aren't given here. A pair of members is compared in the methods that have both. The methods disagree on it if two put it in opposite orders, each by more than any stated margin, and it's otherwise too close to tell if one is within that margin. Signs are counted likewise. A percentage is null where the mean size is within the margin. Agreement between methods doesn't show that they're right.", "quantities": [{"quantity": "1000 over the mean static permittivity", "methods_and_checks": ["DFT in VASP at 0 K, in small ordered cells, from structures that the learned potential PET-MAD proposed. Each functional has its own relaxations. A ferroelectric cell's permittivity is that of one frozen domain. So a dopant or strain that makes it more polar can lower it here, and yet raise it at room temperature, by bringing the Curie point nearer. No such permittivity has a check against measurements. Of the checks against measurements that bear on such cells, r²SCAN+rVV10 passed 2 and missed 1, as the members' records say. It missed the check of changes with doping and alloying. A doped cell is one arrangement in one shape of cell, either of which can decide the sign of a change."], "members": [{"member": "Al", "note": "By formal charges, its ions' shifts give a polarisation in µC/cm² of 1.1 in r²SCAN+rVV10, 1.2 in PBEsol and 1.4 in the LDA. Its own record lists a doubt.", "r²SCAN+rVV10": 28.0, "PBEsol": 24.0, "LDA": 26.0}, {"member": "Ga", "note": "By formal charges, its ions' shifts give a polarisation in µC/cm² of 1.1 in r²SCAN+rVV10, 1.4 in PBEsol and 1.6 in the LDA. Its own record lists a doubt.", "r²SCAN+rVV10": 31.1, "PBEsol": 28.8, "LDA": 32.2}, {"member": "In", "note": "By formal charges, its ions' shifts give a polarisation in µC/cm² of 2 in r²SCAN+rVV10, 2.1 in PBEsol and 2.2 in the LDA. Its own record lists a doubt.", "r²SCAN+rVV10": 32.9, "PBEsol": 30.1, "LDA": 34.0}, {"member": "Sc", "note": "By formal charges, its ions' shifts give a polarisation in µC/cm² of 1.8 in r²SCAN+rVV10, 2.1 in PBEsol and 2.3 in the LDA. Its own record lists a doubt.", "r²SCAN+rVV10": 31.7, "PBEsol": 29.1, "LDA": 32.9}, {"member": "Y", "note": "By formal charges, its ions' shifts give a polarisation in µC/cm² of 1.9 in r²SCAN+rVV10, 2.2 in PBEsol and 2.4 in the LDA. Its own record lists a doubt.", "r²SCAN+rVV10": 29.8, "PBEsol": 27.2, "LDA": 31.6}], "agreement": {"margin": 0.5, "all methods": {"on_each_member's_sign": {"agree": 5, "disagree": 0}, "on_each_pair's_order": {"agree": 9, "disagree": 0, "too_close_to_tell": 1}}, "PBEsol against r²SCAN+rVV10": {"on_each_member's_sign": {"agree": 5, "disagree": 0}, "on_each_pair's_order": {"agree": 9, "disagree": 0, "too_close_to_tell": 1}, "mean_difference": -2.86, "mean_absolute_difference_as_percent_of_the_mean_size": 9.3, "mean_absolute_difference_in_changes_between_members_as_percent_of_their_mean_size": 30.8}, "LDA against r²SCAN+rVV10": {"on_each_member's_sign": {"agree": 5, "disagree": 0}, "on_each_pair's_order": {"agree": 10, "disagree": 0}, "mean_difference": 0.64, "mean_absolute_difference_as_percent_of_the_mean_size": 4.7, "mean_absolute_difference_in_changes_between_members_as_percent_of_their_mean_size": 65.8}}}, {"quantity": "the permittivity between fields of ±1 MV/cm along the most polarisable axis", "methods_and_checks": ["DFT in VASP at 0 K, in small ordered cells, from structures that the learned potential PET-MAD proposed. Each functional has its own relaxations. For such cells it has no check against measurements. A doped cell is one arrangement in one shape of cell, either of which can decide the sign of a change."], "members": [{"member": "Al", "note": "Its own record lists a doubt.", "r²SCAN+rVV10": 37.3, "PBEsol": 43.3, "LDA": 39.8}, {"member": "Ga", "note": "Its own record lists a doubt.", "r²SCAN+rVV10": 35.7, "PBEsol": 39.4, "LDA": 35.1}, {"member": "In", "note": "Its own record lists a doubt.", "r²SCAN+rVV10": 35.3, "PBEsol": 39.9, "LDA": 34.9}, {"member": "Sc", "note": "Its own record lists a doubt.", "r²SCAN+rVV10": 34.7, "PBEsol": 38.6, "LDA": 34.1}, {"member": "Y", "note": "Its own record lists a doubt.", "r²SCAN+rVV10": 35.5, "PBEsol": 38.8, "LDA": 32.9}], "agreement": {"margin": 1.1, "all methods": {"on_each_member's_sign": {"agree": 5, "disagree": 0}, "on_each_pair's_order": {"agree": 4, "disagree": 0, "too_close_to_tell": 6}}, "PBEsol against r²SCAN+rVV10": {"on_each_member's_sign": {"agree": 5, "disagree": 0}, "on_each_pair's_order": {"agree": 4, "disagree": 0, "too_close_to_tell": 6}, "mean_difference": 4.3, "mean_absolute_difference_as_percent_of_the_mean_size": 12.0, "mean_absolute_difference_in_changes_between_members_as_percent_of_their_mean_size": 112.5}, "LDA against r²SCAN+rVV10": {"on_each_member's_sign": {"agree": 5, "disagree": 0}, "on_each_pair's_order": {"agree": 4, "disagree": 0, "too_close_to_tell": 6}, "mean_difference": -0.34, "mean_absolute_difference_as_percent_of_the_mean_size": 3.8, "mean_absolute_difference_in_changes_between_members_as_percent_of_their_mean_size": 185.7}}}, {"quantity": "the gap, in eV", "methods_and_checks": ["DFT in VASP at 0 K, in small ordered cells, from structures that the learned potential PET-MAD proposed. Each functional has its own relaxations, but for the hybrids and any G₀W₀, which are on the r²SCAN+rVV10 structures. Of the checks against measurements that bear on such cells, HSE06 passed 1 and missed none, as the members' records say. A doped cell is one arrangement in one shape of cell, either of which can decide the sign of a change."], "members": [{"member": "Al", "note": "Its own record lists a doubt.", "r²SCAN+rVV10": 4.17, "PBEsol": 3.66, "LDA": 3.69, "HSE06": 5.23, "dielectric-dependent hybrid": 5.71}, {"member": "Ga", "note": "Its own record lists a doubt.", "r²SCAN+rVV10": 4.24, "PBEsol": 3.74, "LDA": 3.79, "HSE06": 5.31, "dielectric-dependent hybrid": 5.77}, {"member": "In", "note": "Its own record lists a doubt.", "r²SCAN+rVV10": 4.07, "PBEsol": 3.56, "LDA": 3.57, "HSE06": 5.11, "dielectric-dependent hybrid": 5.58}, {"member": "Sc", "note": "Its own record lists a doubt.", "r²SCAN+rVV10": 4.24, "PBEsol": 3.71, "LDA": 3.72, "HSE06": 5.32, "dielectric-dependent hybrid": 5.78}, {"member": "Y", "note": "Its own record lists a doubt.", "r²SCAN+rVV10": 4.08, "PBEsol": 3.52, "LDA": 3.52, "HSE06": 5.19, "dielectric-dependent hybrid": 5.67}], "agreement": {"margin": 0.02, "all methods": {"on_each_member's_sign": {"agree": 5, "disagree": 0}, "on_each_pair's_order": {"agree": 8, "disagree": 1, "too_close_to_tell": 1}}, "PBEsol against r²SCAN+rVV10": {"on_each_member's_sign": {"agree": 5, "disagree": 0}, "on_each_pair's_order": {"agree": 8, "disagree": 0, "too_close_to_tell": 2}, "mean_difference": -0.522, "mean_absolute_difference_as_percent_of_the_mean_size": 12.5, "mean_absolute_difference_in_changes_between_members_as_percent_of_their_mean_size": 28.0}, "LDA against r²SCAN+rVV10": {"on_each_member's_sign": {"agree": 5, "disagree": 0}, "on_each_pair's_order": {"agree": 8, "disagree": 0, "too_close_to_tell": 2}, "mean_difference": -0.502, "mean_absolute_difference_as_percent_of_the_mean_size": 12.1, "mean_absolute_difference_in_changes_between_members_as_percent_of_their_mean_size": 52.0}, "HSE06 against r²SCAN+rVV10": {"on_each_member's_sign": {"agree": 5, "disagree": 0}, "on_each_pair's_order": {"agree": 8, "disagree": 0, "too_close_to_tell": 2}, "mean_difference": 1.07, "mean_absolute_difference_as_percent_of_the_mean_size": 25.8, "mean_absolute_difference_in_changes_between_members_as_percent_of_their_mean_size": 32.0}, "dielectric-dependent hybrid against r²SCAN+rVV10": {"on_each_member's_sign": {"agree": 5, "disagree": 0}, "on_each_pair's_order": {"agree": 8, "disagree": 0, "too_close_to_tell": 2}, "mean_difference": 1.54, "mean_absolute_difference_as_percent_of_the_mean_size": 37.1, "mean_absolute_difference_in_changes_between_members_as_percent_of_their_mean_size": 34.0}}}]}